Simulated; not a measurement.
{"formula": "SrSi2", "space_group": "P4_332", "property": "surface energy and work function", "of": {"face": "(1 0 0)", "termination": "Si, with Sr at 0.31 Å beneath it as cut"}, "method": {"name": "r²SCAN on a slab", "program": "dft", "known_error": "In our r²SCAN tests, work functions were 0.2 eV too low on average and up to 0.7 (37 faces of 16 crystals), and five elements' mean surface energies within 21% of measurement; compounds' are untested."}, "notes": ["The surface stress is rough: in our test on one face of a metal, it went from 0.8 to 1.9 N/m with the mesh and the thickness.", "The cut breaks 18.7 Sr–Si (3.26 to 3.36 Å), 9.3 Sr–Sr (4.01 Å) and 4.7 Si–Si (2.39 Å) bonds per nm², for the two new faces together.", "The slab is bare and stoichiometric. A learned potential (PET-OMat) chose its cut and starting positions, from which r²SCAN relaxed it. A reconstruction may have been missed, and no other thickness was tried."], "caution": "The crystal's structure or ground state is in some doubt; see the notes after the results.", "structure": {"cell": {"a": 6.544}, "sites": [["Sr", "4a", 0.125, 0.125, 0.125], ["Si", "8c", 0.4218, 0.4218, 0.4218]], "relaxed_in": "r²SCAN", "starting_structure": "a measured one from the Crystallography Open Database", "slab": {"atoms": 24, "thickness_A": 13.1, "surface_cell": {"a": 6.54, "b": 6.54, "gamma": 90.0}}}, "values": {"surface_energy_J_per_m2": 0.93, "work_function_eV": 3.6, "tensile_surface_stress_averaged_over_directions_N_per_m": 0.9, "outer_atoms_move_out_from_slab_middle_A": {"Si": -0.1}}, "ground_state": {"method": "r²SCAN", "program": "dft", "energy_above_hull_meV_per_atom": 0, "magnetic_order": "none"}, "notes_on_the_results": {"notes": ["The remaining notes are on the crystal's structure and ground state.", "The ground state's bands, in r²SCAN, touch or overlap only slightly, and that functional can close a real gap."]}, "run_times": {"this_property": ["The learned potential PET-OMat, first guess at the structure, which DFT may not use (12 atoms): 9 s on 4 vCPUs (Intel Xeon).", "The learned potential PET-OMat, screening and relaxations of candidate slabs, 3 runs (at most 112 atoms): from 36 s (1 face) to 3.4 min (9 faces) on 16 vCPUs, summing to 4.8 min.", "r²SCAN relaxation in a fixed cell, 4 runs (cell with vacuum): from 45 s (36 atoms, 24 k-points, 5 steps) to 85 s (48 atoms, 18 k-points, 6 steps) on 16 vCPUs (AMD EPYC), summing to 4.2 min.", "r²SCAN single point, 4 runs (cell with vacuum): from 41 s (36 atoms, 54 k-points) to 83 s (48 atoms, 36 k-points) on 16 vCPUs (AMD EPYC), summing to 4.0 min.", "r²SCAN single point, 3 runs (12 atoms): from 53 s (810 k-points) to 2.1 min (828 k-points) on 4 vCPUs (AMD EPYC), summing to 5.1 min.", "Together these used 3.8 vCPU-hours.", "These runs were for 4 cuts of its faces together."]}}